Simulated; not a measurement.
{"formula": "Mn2CoSn", "space_group": "Imm2", "property": "core-level shift in X-ray photoemission", "of": {"line": "Mn 2p", "reference": "ferromagnetic MnP, in space group 62"}, "method": {"name": "r²SCAN without spin–orbit coupling, with a core electron lifted to the Fermi level on one atom in a supercell of 32 atoms, and the valence electrons relaxed (ΔSCF). Our own script subtracts the reference crystal's result", "program": "VASP 6.6.1", "known_error": "Our only tests on magnets were ten lines of Fe, Co, Ni, NiO, Co₃Sn₂S₂, CuBi₂O₄ and VN (to which r²SCAN gives moments), of which divalent Cu's lay 1.5 eV below the measured one, and the others from 0.7 below to 0.4 above, while in ionic oxides without moments most lines were about 1 eV too high."}, "notes": ["The sites of Mn are numbered as the structure lists them, and a value without a site is the mean over its atoms.", "A positive shift is a higher binding energy than the reference's. The initial-state part is from the level's depth in the ground state, and the screening part is positive where the hole is screened less well than in the reference. Satellites, vibrations and surfaces are left out.", "The level's depth is from the crystal's own cell, and the screening part from two runs of the supercell with the same settings, with the hole and without. There the hole's atom is a species of its own, and the others may have softer PAW files.", "The reference was calculated at its measured structure.", "The remaining notes are on the crystal's structure and ground state.", "r²SCAN puts the magnetic metals Cr, Fe and Co too low in energy beside many of their compounds, so one that has been made can seem unstable, most of all where that element is among its competing phases. r²SCAN puts grey tin, the reference for Sn, about 0.1 eV per atom too far below white tin, the metal (against the real difference in Mehl et al., arXiv:2010.07168). So a metal's formation energy can be about 0.1 eV too high for each Sn atom, as our fit to measured intermetallics also finds, with a wide scatter. That changes its energy above the hull only where elemental Sn is a competing phase.", "r²SCAN can give a metal moments that are too large, or that the real one lacks, and can choose the wrong order.", "r²SCAN's large moments on Mn made several metals' volumes over 5% too large in our tests."], "caution": "The crystal's structure or ground state is in some doubt; see the notes after the results.", "structure": {"cell": {"a": 3.53, "b": 4.175, "c": 8.188}, "sites": [["Mn", "2a", 0, 0, 0], ["Mn", "2b", 0, 0.5, 0.2531], ["Co", "2a", 0, 0, 0.515], ["Sn", "2b", 0, 0.5, 0.7606]], "relaxed_in": "r²SCAN", "starting_structure": "a calculated one from the Materials Project"}, "values": {"binding_energy_from_the_fermi_level_eV": 638.76, "binding_energy_shift_eV": 0.06, "initial_state_part_eV": -0.27, "screening_part_eV": 0.33, "binding_energy_from_the_fermi_level_by_site_eV": {"Mn1": 638.82, "Mn2": 638.7}, "binding_energy_shift_by_site_eV": {"Mn1": 0.12, "Mn2": 0.0}, "initial_state_part_by_site_eV": {"Mn1": -0.27, "Mn2": -0.27}, "screening_part_by_site_eV": {"Mn1": 0.39, "Mn2": 0.26}, "counted_from": "the Fermi level", "reference_counted_from": "the Fermi level"}, "ground_state": {"method": "r²SCAN", "program": "our DFT code", "energy_above_hull_meV_per_atom": 142, "magnetic_order": "antiferromagnetic"}, "notes_on_the_results": {"notes": ["The spins were started in the crystal's antiferromagnetic order. The calculated moment on Mn, if it is real, would split the line into a multiplet. That is left out, since the level is averaged over both spins, so a spectrum's tallest peak may lie elsewhere. The hole changes its atom's valence moment from 3.7 to 2.8 μB at Mn1 and from 3.6 to 2.6 μB at Mn2. A real line then has satellites, and this is the energy of its best screened part.", "In the reference, the hole changes its atom's moment from 1.9 to 0.3 μB, which is part of the screening there.", "The remaining notes are on the crystal's structure and ground state.", "The crystal's relaxation began in space group F-43m with 4 atoms in the primitive cell, and didn't keep that symmetry.", "Against the structure on which the magnetic orders were first compared, the lowest one's relaxation strains the crystal by up to 26.4% and shifts atoms by up to 0.05 Å."]}, "run_times": {"this_property": ["VASP, r²SCAN ground state with its core levels, 2 runs (8 atoms, spin-polarised): 4.5 min (896 k-points) and 14 min (672 k-points) on 16 vCPUs.", "VASP, r²SCAN ΔSCF core-level binding energy from a ground state and a core-hole run, 3 runs (32 atoms, spin-polarised): from 29 min (63 k-points) to 39 min (4×4×4 k-mesh) on 16 vCPUs, summing to 98 min.", "Together these used 31 vCPU-hours.", "Its runs, timed or not, include those on its reference."]}}